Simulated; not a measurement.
{"formula": "BaSrAu2Sb2", "space_group": "P-3m1", "property": "electric field gradients and quadrupole couplings", "method": {"name": "r²SCAN+rVV10", "program": "dft", "known_error": "These runs use's own PAW data, which differ from the ground state's."}, "notes": ["The gradients are for atoms at rest. Vzz is the tensor's principal value of largest size. A coupling is the size of eQVzz/h, for the isotope's tabulated quadrupole moment Q (Stone, IAEA, INDC(NDS)-0833, 2021).", "Spin–orbit coupling is left out, which can move the gradients at and beside Au and Sb. In our tests it moved some heavy elements' by next to nothing, and Bi's in Bi₂Se₃ by over half."], "caution": "Some of these results are doubtful; see the notes after them.", "values": {"sites": {"Ba": {"Vzz_1e21_V_per_m2": -0.76, "asymmetry": 0.0, "isotope": "137Ba", "quadrupole_coupling_size_MHz": 4.36, "highest_NQR_line_MHz": 2.18}, "Sr": {"Vzz_1e21_V_per_m2": 0.05, "asymmetry": 0.0, "isotope": "87Sr", "quadrupole_coupling_size_MHz": 0.36, "highest_NQR_line_MHz": 0.06}, "Au": {"Vzz_1e21_V_per_m2": 41.3, "asymmetry": 0.0, "Vzz_axis": "along c", "isotope": "197Au", "quadrupole_coupling_size_MHz": 547, "highest_NQR_line_MHz": 273}, "Sb": {"Vzz_1e21_V_per_m2": -23.5, "asymmetry": 0.0, "isotope": "121Sb", "quadrupole_coupling_size_MHz": 309, "highest_NQR_line_MHz": 92.6}}}, "structure": {"cell": {"a": 4.737, "c": 8.975}, "sites": [["Ba", "1a", 0, 0, 0], ["Sr", "1b", 0, 0, 0.5], ["Au", "2d", "1/3", "2/3", 0.269], ["Sb", "2d", "1/3", "2/3", 0.7423]], "relaxed_in": "r²SCAN+rVV10", "starting_structure": "a calculated one from the Open Quantum Materials Database"}, "ground_state": {"method": "r²SCAN+rVV10", "program": "dft", "energy_above_hull_meV_per_atom": 0, "magnetic_order": "none"}, "notes_on_the_results": {"notes": ["By Löwdin's projections in the DFT code, Au's d orbitals hold 9.69 electrons, and dxy + dx²−y² − (dxz + dyz)/2 − dz² is −0.05, with z along the axis of Vzz. These counts move charge from anions to cations, so they compare only between sites with like neighbours, and to about 0.03 electron. A positive imbalance makes Vzz more positive, but uneven p orbitals, which aren't counted, often outweigh it.", "The gradient at Au is less sure than the known error says. Those of linear gold(I) were 11 to 38% too small, and those of square-planar gold(III) up to 1.9 mm/s off, most of all where the measured one is near zero.", "At Ba, Sr and Sb, a coarser mesh of k-points may change the gradient by up to a quarter, or by 0.04 × 10²¹ V/m² where it is small."]}, "run_times": {"this_property": ["r²SCAN+rVV10 single point with electric field gradients (6 atoms, 2,601 k-points): 66 s on 4 vCPUs (Intel Xeon).", "r²SCAN+rVV10 single point with electric field gradients on a coarser k-mesh as a check (6 atoms, 1,344 k-points): 59 s on 4 vCPUs (Intel Xeon).", "r²SCAN+rVV10 single point (6 atoms, 576 k-points): 21 s on 4 vCPUs (AMD EPYC).", "Together these used 9.7 vCPU-minutes."]}}